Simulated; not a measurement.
{"formula": "CaLa2YSe4", "space_group": "P2/m", "property": "plasma frequency and Fermi velocity", "method": {"name": "r²SCAN+rVV10", "program": "The DFT code and BoltzTraP2 26.3.1", "known_error": "In our tests on 28 metals, its plasma frequencies missed the measured ones by 13% in the median and were mostly too high, most of all in the magnets Fe and FeSn, at 1.7 and 2.6 times the measured."}, "notes": ["BoltzTraP2 interpolated the bands from 5590 irreducible k-points. The sums over the Fermi surface are at 300 K, without spin–orbit coupling. The plasma frequency is Drude's, unscreened. All electrons are taken to have one mean free path λ, which isn't calculated. Correlations that make electrons heavier are left out."], "values": {"plasma_frequency_eV": 4.11, "rms_fermi_velocity_1e5_m_per_s": 6.15, "resistivity_times_mean_free_path_1e-16_ohm_m2": 18.9, "lowest_plasma_frequency_eV": 3.94, "highest_plasma_frequency_eV": 4.33, "resistivity_times_mean_free_path_along_best_axis_1e-16_ohm_m2": 17.5, "resistivity_times_mean_free_path_along_worst_axis_1e-16_ohm_m2": 20.0}, "structure": {"cell": {"a": 7.245, "b": 4.171, "c": 7.349, "beta": 109.07}, "sites": [["Ca", "1a", 0, 0, 0], ["La", "1f", 0, 0.5, 0.5], ["La", "1g", 0.5, 0, 0.5], ["Y", "1e", 0.5, 0.5, 0], ["Se", "2m", 0.2574, 0, 0.7684], ["Se", "2n", 0.2462, 0.5, 0.2329]], "relaxed_in": "r²SCAN+rVV10", "starting_structure": "a calculated one from the Alexandria database"}, "ground_state": {"method": "r²SCAN+rVV10", "program": "dft", "energy_above_hull_meV_per_atom": 27, "magnetic_order": "none"}, "notes_on_the_results": {"notes": ["The plasma frequency is 4.33 eV along b, 4.04 along [10−1] and 3.94 along [101], with a root mean square of 4.11. On their own k-mesh, these sums have 0.45 states per eV and atom at the Fermi level.", "The resistivity times λ is 17.5 × 10⁻¹⁶ Ω m² along b, 19.4 at 3° from [10−1] and 20.0 at 2° from [101], with a harmonic mean of 18.9."]}, "run_times": {"this_property": ["r²SCAN+rVV10 single point with band energies, 11 runs (8 atoms, 240 k-points): from 10 s (bands at 320 k-points) to 54 s (bands at 2,006 k-points) on 16 vCPUs (AMD EPYC), summing to 4.5 min.", "BoltzTraP2, band interpolation and Boltzmann transport, 4 runs (8 atoms, 4 bands): from 4 s (104 irreducible k-points) to 14 s (2,006 irreducible k-points) on 4 vCPUs (Intel Xeon), summing to 26 s.", "BoltzTraP2, band interpolation and Boltzmann transport (8 atoms, 4 bands, 5,590 irreducible k-points): 72 s on 32 vCPUs (AMD EPYC).", "Together these used 1.9 vCPU-hours."]}}